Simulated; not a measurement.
{"formula": "TaBr2F2", "space_group": "Immm", "property": "band gap", "method": {"name": "HSE06, without phonons or spin–orbit coupling, but for the values that name the coupling", "program": "dft", "known_error": "We have no test on such crystals, and in our tests on other compounds of early transition metals HSE06 was usually wider than the measured gap, mostly an edge of absorption, by 0.4 to 1.0 eV."}, "notes": ["The change that spin–orbit coupling makes to the gap is from HSE06 made self-consistent with it.", "Coordinates of k are in the reciprocal axes of the conventional cell."], "values": {"band_gap_eV": 3.05, "gap_type": "indirect", "valence_top_at": "zone-boundary point k = (0, 0.5, 0.5)", "conduction_bottom_at": "Γ", "least_direct_gap_eV": 3.22, "least_direct_gap_at": "Γ", "band_gap_with_spin_orbit_eV": 3.01, "least_direct_gap_with_spin_orbit_eV": 3.17}, "structure": {"cell": {"a": 6.923, "b": 7.771, "c": 7.871}, "sites": [["Ta", "4e", 0.2136, 0, 0], ["Br", "4i", 0, 0, 0.2651], ["Br", "4j", 0.5, 0, 0.2245], ["F", "8n", 0.2261, 0.2415, 0]], "relaxed_in": "r²SCAN+rVV10", "starting_structure": "a calculated one from the Open Quantum Materials Database"}, "ground_state": {"method": "r²SCAN+rVV10", "program": "dft", "energy_above_hull_meV_per_atom": 0, "band_gap_eV": 2.24, "band_gap_with_spin_orbit_eV": 2.2, "magnetic_order": "none"}, "run_times": {"this_property": ["HSE06 single point with band energies, 2 runs (10 atoms): 9 s (45 k-points, bands at 6 k-points) and 9 s (3×3×3 k-mesh, bands at 2 k-points) on 16 vCPUs (AMD EPYC).", "HSE06+SOC single point with band energies (10 atoms, 3×3×3 k-mesh, bands at 2 k-points): 40 s on 16 vCPUs (AMD EPYC).", "Together these used 15 vCPU-minutes."]}}